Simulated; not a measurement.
{"formula": "Ba2CoMnAl2F14", "space_group": "C2/c", "property": "effective masses", "method": {"name": "r²SCAN+U without spin–orbit coupling or phonons, as the bare bands' conductivity masses, averaged over each edge's carriers at 300 K", "program": "The DFT code and BoltzTraP2 26.3.1"}, "notes": ["A carrier's mass is the harmonic mean over directions.", "The distance to the next band is the least at one k-point, among the states within 0.1 eV of the edge.", "A density-of-states mass is that of one band with both spins which would hold as many carriers.", "The moments are held in their order, which a real crystal may have lost at 300 K. Another order, even of nearly the same energy, can halve or double a heavy mass.", "Values are capped at 50 mₑ. A heavier mass is only rough, and the interpolation's noise can make it far too light.", "These masses can depend strongly on the U, and with the same U two codes differed by a quarter in one of our tests. Real carriers in such a crystal may hop as small polarons, which are left out.", "Coordinates of k are in the reciprocal axes of the conventional cell.", "The remaining notes are on the crystal's structure and ground state.", "In our tests on five chlorides and bromides, the gap in r²SCAN with a U was up to 1.5 eV too narrow. We have tested no fluoride, whose gap may be several eV too narrow.", "r²SCAN+U can choose the wrong magnetic order, or give one to a crystal that really has none."], "caution": "Some of these results are doubtful; see the notes after them.", "values": {"electron_mass_mₑ": "over 50", "electron_masses_by_direction_mₑ": {"along a": "over 50", "normal to the ab plane": "over 50", "along b": "over 50"}, "electron_density_of_states_mass_mₑ": 25, "effective_density_of_conduction_states_at_300_K_per_cm3": 3.2e+21, "conduction_bottom_at": "Γ", "distance_to_the_next_conduction_band_of_its_spin_eV": 0.0, "distance_to_the_conduction_bottom_of_the_other_spin_eV": 1.62, "hole_mass_mₑ": "over 50", "hole_masses_by_direction_mₑ": {"along c": 32, "along b": 49, "along a": "over 50"}, "hole_density_of_states_mass_mₑ": 17, "effective_density_of_valence_states_at_300_K_per_cm3": 1.8e+21, "valence_top_at": "zone-boundary point k = (0.5, 0.5, 0)", "distance_to_the_next_valence_band_of_its_spin_eV": 0.0, "distance_to_the_valence_top_of_the_other_spin_eV": 0.94}, "structure": {"cell": {"a": 13.656, "b": 5.175, "c": 14.365, "beta": 91.39}, "sites": [["Ba", "8f", 0.1904, 0.4613, 0.1198], ["Co", "4a", 0, 0, 0], ["Mn", "4e", 0, 0.9497, 0.25], ["Al", "8f", 0.1173, 0.5046, 0.3754], ["F", "8f", 0.0043, 0.4073, 0.6581], ["F", "8f", 0.0616, 0.0657, 0.126], ["F", "8f", 0.0799, 0.3222, 0.4756], ["F", "8f", 0.1199, 0.2281, 0.3003], ["F", "8f", 0.1222, 0.207, 0.952], ["F", "8f", 0.1607, 0.2895, 0.7818], ["F", "8f", 0.2418, 0.4507, 0.4139]], "relaxed_in": "r²SCAN+U (U = 2.3 eV on Co and 1.7 eV on Mn)", "starting_structure": "a calculated one from the Materials Project"}, "ground_state": {"method": "r²SCAN+U", "program": "dft", "energy_above_hull_meV_per_atom": 0, "magnetic_order": "ferrimagnetic", "kind_of_order_is_decided_in_this_method": false}, "notes_on_the_results": {"notes": ["The conduction band comes within 0.02 eV of its bottom at the zone-boundary point k = (0.5, 0.5, 0) too.", "Electrons, whose edge lies at Γ: 2700 mₑ along a, 5500 normal to the ab plane and 7600 along b, with a harmonic mean of 4400. Their band comes within 0.02 eV of that edge at the zone-boundary point k = (0.5, 0.5, 0), where the gap counts as direct. Their density-of-states mass, that of one band with both spins which would hold as many carriers as all their valleys do, is 25.3 mₑ. Two bands of one spin meet at the edge, to within 5 meV. The other spin's edge lies about 1.62 eV higher.", "Holes, whose edge lies at the zone-boundary point k = (0.5, 0.5, 0): 32.2 mₑ along c, 48.8 along b and 390 along a, with a harmonic mean of 55. Their density-of-states mass, that of one band with both spins which would hold as many carriers as all their valleys do, is 17.3 mₑ. At the edge's own wavevector, the next band of its spin lies 0.01 eV lower. Among the states within 0.1 eV of the edge, that vertical distance falls to zero. The other spin's edge lies about 0.94 eV lower.", "A check of the slopes at some points suggests that the interpolation makes the holes about 12% too heavy.", "The remaining notes are on the crystal's structure and ground state.", "The magnetic order is undecided, since the lowest states are too close to rank with confidence."], "on_the_method": {"known_error": "We have no test on magnets or on bands as narrow as its electrons' and holes', whose masses depend strongly on the functional and the U, and whose real carriers often hop as small polarons."}}, "run_times": {"this_property": ["r²SCAN+U single point with band energies, 6 runs (40 atoms, 96 k-points, spin-polarised): from 63 s (bands at 35 k-points) to 2.9 min (bands at 160 k-points) on 16 vCPUs (AMD EPYC), summing to 14 min.", "BoltzTraP2, band interpolation and Boltzmann transport (40 atoms, 8 bands, 84 irreducible k-points): 5 s on 4 vCPUs (AMD EPYC).", "Together these used 3.6 vCPU-hours."]}}